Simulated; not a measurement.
{"material": "amorphous ZrO₂", "defect": "O vacancy", "method": "These results are calculated by density functional theory, in the hybrid HSE06 unless a key names another functional. The film is modelled by 6 periodic cells, with no surface, which were chosen from 12 for a low energy and a wide gap. First the learned potential PET-MAD-S 1.6 quenched them from the melt at about 70 K/ps, with springs to keep hot anions from pairing. r²SCAN then aged each by keeping whichever of over 100 local disturbances lowered it, and r²SCAN+rVV10 relaxed it to zero stress. Plain r²SCAN then relaxed its atoms once more. Each site is a random O atom of a cell. The film only relaxes about the defect, and isn't melted or annealed with it. The search can move the defect by a bond or more, and to another place at each charge. Our plane-wave PAW DFT code relaxed each charge at fixed volume and spin, first in r²SCAN (500 eV) from distorted starts and from the neighbouring charges' structures, and then in HSE06 (450 eV) from the best of those, at Γ. Spin–orbit coupling and zero-point motion are left out. Charged cells have Kumagai and Oba's correction, and vertical levels that of Gake et al., both in our own code, with the film's dielectric constants from perturbation theory in r²SCAN, at Γ in one to three of its cells.", "known_error": "In our tests, mostly on vacancies, H and main-group guests in oxides and nitrides, a site's thermodynamic level in HSE06 moved by 0.05 eV in VASP at the same structures (root mean square), by 0.2 in a cell four times as large, and by 0.2 with 60% more starts, which moved a mean of six sites by 0.1. Most hardly moved, and a few by 1 eV or more. Those starts moved HSE06's vertical levels by 0.4 eV, and formation energies in both HSE06 and r²SCAN by 0.2, apart from two sites in Si₃N₄. Where we compared them, HSE06's gaps of such cells lay from about 1.5 eV under measured ones (SiO₂ and AlN) to about 1 over (Nb₂O₅), so whether a level near an edge is in a real film's gap isn't settled.", "check_against_measurements": "In HSE06, eleven vertical levels in amorphous oxides were 0.9 eV from measured absorption, photoemission and detrapping energies (root mean square), which misses our bar of 0.6, though an absorption also has the attraction that these leave out. The error in a change was 1.2 eV, against 2.1 for predicting none. HSE06's thermodynamic levels in two silicate glasses failed against redox potentials in melts: under 80% of pairs were in order, and changes were worse than predicting none. A melt compensates each charge and these cells don't, and the errors follow the defect's charge, by about 1 eV for each unit.", "definitions": "A level is the Fermi level at which two relaxed charges are equal in energy, whatever barrier lies between them. A vertical level keeps the atoms of its first charge, and has no attraction between electron and hole. Each method's edges are its own highest filled and lowest empty levels of the same cell with nothing added. They can be tail states, and they and the film's own traps can lie on the miscoordinated atoms that a fast quench leaves. U is the level at which a charge gains an electron less that at which it loses one. It is given only at sites where every carrier is on or beside the defect, so its mean needn't be the difference of the mean levels. A carrier counts as spread if under about half of it lies in a sphere of 15 atoms' volume. So small a cell can't hold a shallow, hydrogen-like state. A state with no unpaired electron is spin-restricted. Each method has its own state of each charge, which is the lowest that it found, except that one with a spread carrier has to be 0.7 eV lower to count, and one with a carrier trapped elsewhere 0.5 eV. Charges that weren't tried can be lower, as the film itself can trap further carriers. A bond is any contact within 0.45 Å of the covalent radii's sum that no third atom bridges at over 80°. Formation energies have the Fermi level at the method's own valence edge, and exchange atoms with O₂ molecules. They leave out what the glass itself gained, where undoing the defect shows a gain. That as first relaxed is of the vacancy where it was made, with no search. An atom's spin or share is that in its Voronoi cell.", "charges_tried": ["+2", "+1", "0", "−1", "−2"], "site": "11 of 12", "place_angstrom": [0.42, 6.78, 6.59], "bonds_of_the_O_that_was_there_in_r2scan": "Zr at 2.00, Zr at 2.10, Zr at 2.12 Å", "the_host_cells_atoms_by_number_of_bonds_in_r2scan": {"O": {"2": 2, "3": 42, "4": 27, "5": 1}, "Zr": {"5": 1, "6": 13, "7": 16, "8": 6}}, "structure_before_relaxing_made_from_the_r2scan_host": {"lattice_angstrom": [[11.204, 0.225, 0.148], [0.222, 10.818, -0.21], [0.147, -0.21, 11.094]], "positions_angstrom": {"O1": [10.89, 10.2, 6.5], "O2": [0.36, 4.47, 8.98], "O3": [2.7, 1.7, 4.26], "O4": [1.97, 10.28, 7.81], "O5": [10.08, 2.82, 10.54], "O6": [5.48, 2.83, 4.78], "O7": [5.04, 0.45, 3.21], "O8": [6.17, 8.89, 4.09], "O9": [1.92, 9.09, 10.5], "O10": [4.14, 3.15, 9.76], "O11": [0.84, 1.11, 2.37], "O12": [7.77, 1.85, 2.73], "O13": [2.63, 1.55, 0.39], "O14": [1.19, 3.8, 0.32], "O15": [4.67, 7.08, 9.78], "O16": [3.24, 2.9, 6.46], "O17": [1.28, 7.68, 4.29], "O18": [2.52, 5.21, 7.84], "O19": [7.47, 0.06, 6.06], "O20": [2.7, 5.44, 1.47], "O21": [10.28, 1.81, 4.56], "O22": [6.87, 7.38, 0.7], "O23": [0.3, 4.13, 6.04], "O24": [10.19, 2.56, 7.76], "O25": [10.8, 9.93, 1.43], "O26": [4.38, 7.54, 1.71], "O27": [7.12, 6.85, 3.22], "O28": [11.03, 7.25, 10.78], "O29": [4.79, 0.23, 5.97], "O30": [9.69, 4.94, 4.52], "O31": [9.7, 10.87, 9.05], "O32": [9.7, 5.46, 0.85], "O33": [10.07, 2.91, 2.05], "O34": [9.14, 7.84, 1.9], "O35": [2.51, 10.11, 5.38], "O36": [2.15, 5.13, 4.26], "O37": [9.0, 8.88, 10.55], "O38": [9.23, 0.97, 0.76], "O39": [6.36, 2.26, 7.9], "O40": [8.51, 8.19, 6.68], "O41": [6.8, 10.05, 9.03], "O42": [8.43, 10.26, 3.4], "O43": [9.81, 7.74, 4.38], "O44": [4.18, 0.34, 8.48], "O45": [7.2, 5.64, 5.64], "O46": [3.89, 7.79, 4.62], "O47": [4.35, 9.53, 10.66], "O48": [1.83, 1.82, 8.64], "O49": [10.95, 10.18, 3.94], "O50": [1.6, 7.66, 1.62], "O51": [2.91, 10.03, 2.82], "O52": [8.48, 4.42, 7.31], "O53": [7.82, 2.66, 5.45], "O54": [4.72, 5.53, 3.45], "O55": [4.66, 5.13, 5.95], "O56": [5.74, 7.42, 6.9], "O57": [7.32, 7.23, 9.29], "O58": [0.99, 1.46, 6.32], "O59": [2.79, 7.69, 7.61], "O60": [0.53, 0.34, 10.2], "O61": [7.14, 1.96, 10.75], "O62": [0.31, 8.46, 8.47], "O63": [6.81, 9.99, 0.74], "O64": [9.6, 6.25, 8.82], "O65": [7.54, 4.67, 2.09], "O66": [2.15, 6.25, 10.26], "O67": [5.98, 4.94, 8.21], "O68": [3.77, 3.03, 2.38], "O69": [11.19, 6.23, 2.79], "O70": [7.97, 4.44, 10.28], "O71": [5.27, 4.54, 0.44], "Zr72": [6.42, 3.89, 6.37], "Zr73": [3.07, 7.94, 0.08], "Zr74": [6.74, 1.24, 4.27], "Zr75": [5.82, 5.89, 1.76], "Zr76": [6.13, 8.51, 10.31], "Zr77": [9.62, 4.12, 9.04], "Zr78": [8.42, 3.24, 0.89], "Zr79": [3.2, 1.03, 2.34], "Zr80": [0.26, 2.06, 0.53], "Zr81": [7.96, 0.06, 10.62], "Zr82": [11.11, 0.8, 8.26], "Zr83": [11.08, 8.49, 2.81], "Zr84": [0.84, 6.49, 8.65], "Zr85": [8.92, 6.85, 10.73], "Zr86": [10.99, 9.47, 10.43], "Zr87": [6.07, 3.49, 9.68], "Zr88": [9.68, 0.8, 2.75], "Zr89": [4.27, 6.28, 7.85], "Zr90": [3.67, 3.69, 4.51], "Zr91": [6.09, 0.3, 7.6], "Zr92": [0.67, 5.75, 0.69], "Zr93": [7.34, 8.83, 2.36], "Zr94": [0.93, 0.61, 4.47], "Zr95": [1.55, 3.49, 7.53], "Zr96": [9.26, 9.5, 5.44], "Zr97": [7.84, 6.55, 7.5], "Zr98": [3.29, 3.73, 0.51], "Zr99": [2.96, 0.88, 6.88], "Zr100": [2.69, -0.08, 9.9], "Zr101": [9.7, 3.31, 5.79], "Zr102": [1.42, 8.63, 6.53], "Zr103": [9.01, 5.92, 2.86], "Zr104": [5.75, 6.85, 4.9], "Zr105": [2.85, 6.77, 3.14], "Zr106": [4.32, 9.78, 4.24], "Zr107": [0.25, 5.83, 4.84]}}, "gap_in_hse06_ev": 5.26, "gap_in_r2scan_ev": 4.09, "levels": [{"charges": "+2/+1", "above_valence_edge_in_hse06_ev": 4.09, "below_conduction_edge_in_hse06_ev": 1.17, "above_valence_edge_in_r2scan_ev": 3.22}, {"charges": "+1/0", "above_valence_edge_in_hse06_ev": 4.54, "below_conduction_edge_in_hse06_ev": 0.72, "above_valence_edge_in_r2scan_ev": 3.7}, {"charges": "0/−1", "above_valence_edge_in_hse06_ev": 4.7, "below_conduction_edge_in_hse06_ev": 0.56, "above_valence_edge_in_r2scan_ev": 3.82, "notes_on_hse06": ["Here a carrier lies mainly on the film's atoms beyond the defect's first neighbours at charge −1, in a trap that the film has anyway or that the defect made, or the defect has moved."]}, {"charges": "−1/−2", "above_valence_edge_in_hse06_ev": 4.84, "below_conduction_edge_in_hse06_ev": 0.41, "above_valence_edge_in_r2scan_ev": 4.0, "notes_on_hse06": ["Here a carrier lies mainly on the film's atoms beyond the defect's first neighbours at charge −1 and −2, in a trap that the film has anyway or that the defect made, or the defect has moved."]}], "vertical_levels": [{"from_charge": "+2", "to_charge": "+1", "above_valence_edge_in_hse06_ev": 5.0, "below_conduction_edge_in_hse06_ev": 0.26}, {"from_charge": "+1", "to_charge": "+2", "above_valence_edge_in_hse06_ev": 3.07, "below_conduction_edge_in_hse06_ev": 2.19}, {"from_charge": "+1", "to_charge": "0", "above_valence_edge_in_hse06_ev": 5.19, "below_conduction_edge_in_hse06_ev": 0.07}, {"from_charge": "0", "to_charge": "+1", "above_valence_edge_in_hse06_ev": 3.78, "below_conduction_edge_in_hse06_ev": 1.48}], "u_by_charge_in_hse06_ev": {"+1": 0.45}, "neutral_formation_energy_as_first_relaxed_in_hse06_ev": 6.07, "neutral_formation_energy_as_first_relaxed_in_r2scan_ev": 6.23, "states_in_hse06": [{"charge": "+2", "unpaired_electrons": 0, "lowest_of_the_charges_tried_at_fermi_levels": "below 4.09 eV", "formation_energy_in_hse06_ev": -2.89, "formation_energy_in_r2scan_ev": -1.0, "correction_included_in_hse06_ev": 0.2, "O_atoms_that_moved_over_1.2_angstrom_and_may_have_moved_the_defect": 1, "unpaired_electrons_tried_in_either_method": [0], "starts": {"HSE06": 1, "r²SCAN": 8}, "largest_force_ev_per_angstrom": 0.051, "relaxed_positions_of_atoms_that_moved_over_0.15_angstrom": {"O1": [10.92, 9.97, 6.68], "O3": [2.68, 1.82, 4.11], "O9": [1.84, 9.0, 10.25], "O11": [0.65, 1.11, 2.33], "O28": [11.09, 7.38, 10.51], "O31": [9.83, 10.74, 9.11], "O32": [9.77, 5.62, 0.77], "O59": [2.6, 7.6, 7.67], "O62": [0.33, 6.93, 6.68], "Zr79": [3.39, 1.09, 2.31], "Zr84": [0.99, 6.34, 8.58], "Zr86": [11.0, 9.6, 10.7], "Zr102": [1.53, 8.62, 6.33]}}, {"charge": "+1", "unpaired_electrons": 1, "carriers": "on or beside the defect", "lowest_of_the_charges_tried_at_fermi_levels": "above 4.09 eV and below 4.54 eV", "formation_energy_in_hse06_ev": 1.2, "formation_energy_in_r2scan_ev": 2.23, "correction_included_in_hse06_ev": 0.01, "O_atoms_that_moved_over_1.2_angstrom_and_may_have_moved_the_defect": 1, "atoms_with_most_spin": [{"atom": "Zr84", "spin": 0.31, "from_where_the_vacancy_was_made_angstrom": 2.2, "bonds": "O at 2.08, O at 2.09, O at 2.13, O at 2.18, O at 2.22, O at 2.25, O at 2.80 Å"}, {"atom": "Zr102", "spin": 0.2, "from_where_the_vacancy_was_made_angstrom": 2.1, "bonds": "O at 2.00, O at 2.09, O at 2.15, O at 2.15, O at 2.17, O at 2.32 Å"}, {"atom": "Zr86", "spin": 0.11, "from_where_the_vacancy_was_made_angstrom": 4.7, "bonds": "O at 1.97, O at 2.06, O at 2.11, O at 2.15, O at 2.22, O at 2.29, O at 2.65 Å"}], "unpaired_electrons_tried_in_either_method": [1], "starts": {"HSE06": 1, "r²SCAN": 17}, "largest_force_ev_per_angstrom": 0.01, "relaxed_positions_of_atoms_that_moved_over_0.15_angstrom": {"O1": [10.87, 10.04, 6.63], "O9": [1.87, 8.96, 10.25], "O28": [11.09, 7.32, 10.61], "O62": [0.38, 6.83, 6.63], "Zr84": [1.03, 6.49, 8.63], "Zr86": [11.0, 9.54, 10.61]}}, {"charge": "0", "unpaired_electrons": 0, "carriers": "on or beside the defect", "lowest_of_the_charges_tried_at_fermi_levels": "above 4.54 eV and below 4.70 eV", "formation_energy_in_hse06_ev": 5.75, "formation_energy_in_r2scan_ev": 5.92, "O_atoms_that_moved_over_1.2_angstrom_and_may_have_moved_the_defect": 1, "other_minima": [{"uncorrected_energy_over_this_in_hse06_ev": 0.03, "unpaired_electrons": 2, "carriers": "some trapped elsewhere in the film"}, {"uncorrected_energy_over_this_in_hse06_ev": 0.33, "unpaired_electrons": 0}], "unpaired_electrons_tried_in_either_method": [0, 2], "starts": {"HSE06": 3, "r²SCAN": 23}, "largest_force_ev_per_angstrom": 0.014, "relaxed_positions_of_atoms_that_moved_over_0.15_angstrom": {"O9": [1.9, 8.96, 10.28], "O28": [11.09, 7.29, 10.64], "O62": [0.4, 6.79, 6.63], "O66": [2.24, 6.14, 10.34], "Zr84": [1.04, 6.55, 8.65]}}, {"charge": "−1", "unpaired_electrons": 1, "carriers": "some trapped elsewhere in the film", "lowest_of_the_charges_tried_at_fermi_levels": "above 4.70 eV and below 4.84 eV", "formation_energy_in_hse06_ev": 10.45, "formation_energy_in_r2scan_ev": 9.74, "correction_included_in_hse06_ev": 0.13, "O_atoms_that_moved_over_1.2_angstrom_and_may_have_moved_the_defect": 1, "atoms_with_most_spin": [{"atom": "Zr81", "spin": 0.36, "from_where_the_vacancy_was_made_angstrom": 6.3, "bonds": "O at 2.06, O at 2.08, O at 2.10, O at 2.13, O at 2.19, O at 2.29 Å"}, {"atom": "Zr91", "spin": 0.27, "from_where_the_vacancy_was_made_angstrom": 6.7, "bonds": "O at 2.01, O at 2.04, O at 2.09, O at 2.13, O at 2.17 Å"}], "other_minima": [{"uncorrected_energy_over_this_in_hse06_ev": 0.54, "unpaired_electrons": 1, "carriers": "on or beside the defect"}], "unpaired_electrons_tried_in_either_method": [1], "starts": {"HSE06": 4, "r²SCAN": 29}, "largest_force_ev_per_angstrom": 0.017, "relaxed_positions_of_atoms_that_moved_over_0.15_angstrom": {"O3": [2.65, 1.81, 4.15], "O9": [1.89, 8.95, 10.27], "O28": [11.09, 7.29, 10.64], "O31": [9.85, 10.76, 9.08], "O41": [6.69, 9.91, 9.05], "O62": [0.41, 6.8, 6.63], "O66": [2.23, 6.12, 10.34], "Zr81": [7.94, 0.05, 10.47], "Zr84": [1.04, 6.56, 8.65]}}, {"charge": "−2", "unpaired_electrons": 0, "carriers": "some trapped elsewhere in the film", "lowest_of_the_charges_tried_at_fermi_levels": "above 4.84 eV", "formation_energy_in_hse06_ev": 15.29, "formation_energy_in_r2scan_ev": 13.74, "correction_included_in_hse06_ev": 0.43, "O_atoms_that_moved_over_1.2_angstrom_and_may_have_moved_the_defect": 1, "trapped_pairs": [{"what": "a pair of electrons", "mainly_on": [{"atom": "Zr91", "share": 0.23, "from_where_the_vacancy_was_made_angstrom": 6.7, "bonds": "O at 2.02, O at 2.04, O at 2.11, O at 2.12, O at 2.27 Å"}, {"atom": "Zr81", "share": 0.22, "from_where_the_vacancy_was_made_angstrom": 6.4, "bonds": "O at 2.07, O at 2.10, O at 2.11, O at 2.12, O at 2.27, O at 2.29 Å"}, {"atom": "Zr87", "share": 0.14, "from_where_the_vacancy_was_made_angstrom": 7.3, "bonds": "O at 1.95, O at 2.11, O at 2.16, O at 2.17, O at 2.28, O at 2.38 Å"}]}], "other_minima": [{"uncorrected_energy_over_this_in_hse06_ev": 0.8, "unpaired_electrons": 0, "carriers": "on or beside the defect"}], "unpaired_electrons_tried_in_either_method": [0], "starts": {"HSE06": 2, "r²SCAN": 24}, "largest_force_ev_per_angstrom": 0.03, "relaxed_positions_of_atoms_that_moved_over_0.15_angstrom": {"O3": [2.65, 1.8, 4.14], "O9": [1.88, 8.98, 10.28], "O10": [4.23, 2.88, 9.88], "O12": [7.82, 1.79, 2.88], "O28": [11.09, 7.31, 10.63], "O39": [6.02, 2.35, 7.66], "O41": [6.75, 9.87, 9.08], "O61": [7.02, 1.92, 11.17], "O62": [0.41, 6.79, 6.63], "O64": [9.45, 6.19, 8.84], "O66": [2.23, 6.14, 10.34], "O70": [7.95, 4.16, 10.21], "O71": [5.2, 4.66, 0.34], "Zr81": [7.86, 0.15, 10.51], "Zr84": [1.05, 6.56, 8.65], "Zr87": [6.14, 3.14, 9.62], "Zr91": [6.17, 0.32, 7.75]}}]}